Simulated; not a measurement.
{"material": "amorphous SiO₂/largely crystalline HfO₂ with an oxide layer of 75% Sr and 25% Tc", "family": "dipole layers between amorphous silica and largely crystalline hafnia", "design": {"dopant": "Tc", "codopant": "Sr", "share": 75}, "added_cations_1e14_per_cm2": {"Sr": 5.44, "Tc": 1.81}, "method": "Learned potentials made this structure. NEP89 quenched the two films, and PET-MAD relaxed them, and then, with every mass set to 25 u, melted the middle of the stack at 5000 K, held it at 3200 K for 4.5 ps, cooled it to 1400 K in 9 ps and then to 100 K, and relaxed it. r²SCAN at 500 eV (PAW, Γ point, dipole correction) then relaxed it for up to 12 steps, towards 0.12 eV/Å. Atoms tagged 0 stayed where the potentials put them, and those tagged 2 moved as one body. The undoped stacks' and crystalline oxides' values were calculated beforehand in the DFT code, with the same PAW files. A threshold shift is the vacuum step of a blank, which is the same stack with a layer of HfO₂, less this stack's. In trials with Tc alone, no chain of bonds joined the silica to the hafnia in 8 of 11 cells. The shift of such a cell is that of two separate faces with the oxide between them, and not of a bonded gate stack.", "check_against_measurements": "This method missed its check: for six elements, differences between mean shifts were 0.32 V off, where 0.25 was allowed and predicting no change gives 0.44. That supports a large change's direction, and not its size. The other quantities are unchecked. Measured with Sr alone, in other stacks: the most negative of five caps of unknown dose (Kirsch et al., Applied Physics Letters, 2008), whose shifts were 0.25 to 0.6 V in size (Sivasubramani et al., VLSI Symposium 2007). No measured shift was compared for Tc.", "limits": "There is no silicon channel, gate metal or fixed charge, and the layer was put at the interface by hand. The potentials have no explicit long-range electrostatics. PET-MAD's energies favour large dipoles more than r²SCAN's do, so it probably exaggerates differences between layers. The slab's free faces can set its gap. The melt's height is fixed by an assumed volume for each oxide, which the added thickness mostly repeats.", "note": "This is one small glass. Its step scatters from glass to glass by 0.6 to 1.2 V, depending on the layer, so only the mean of many is a prediction. A state's shares are as the DFT code divides it among the atoms, and another division would give other shares.", "zero_of_the_shifts": "The blank only adds HfO₂ to HfO₂, which should shift nothing, yet its vacuum step lies 0.26 ± 0.05 V from that of the stack with no layer, for an unknown cause. So the zero of these shifts is unsure by about that much, and those from the blank were mostly more negative than the measured ones.", "threshold_shift_of_all_cells_V": {"mean": -0.883, "standard_error": 0.09, "cells": 110, "mean_from_the_stack_with_no_layer": -0.602}, "r2SCAN": {"vacuum_step_hafnia_less_silica_eV": -0.337, "slab_gap_eV": 0.561, "highest_filled_state_shares": {"O": 0.95, "Si": 0.0, "Hf": 0.05, "Sr": 0.0, "Tc": 0.0}, "lowest_empty_state_shares": {"O": 0.48, "Si": 0.0, "Hf": 0.02, "Sr": 0.0, "Tc": 0.49}, "threshold_shift_V": -1.488, "largest_force_left_eV_per_angstrom": 0.101, "dopants": {"Sr": {"effective_coordination_number": 4.91, "oxygen_bond_angstrom": 2.503, "share_of_its_oxygens_on_Si": 0.42, "share_of_its_oxygens_on_Hf": 0.42}, "Tc": {"effective_coordination_number": 4.19, "oxygen_bond_angstrom": 1.743, "share_of_its_oxygens_on_Si": 0.22, "share_of_its_oxygens_on_Hf": 0.33}}, "Si_O_Si_bridges": 43, "oxygens_on_one_Si": 10, "O_O_bonds": 0}, "structure_from_the_learned_potentials": {"cell_angstrom": [10.5, 10.5, 30.0], "elements": "O Si O O O O O O Si Si O O O Si O O O Si O O Si O O O Si Si O Si Si Si Si O O O O O O Si Si O Si O Si O O O O O Si Si O O O Si O O O Si O O Si O Si O O Si Si O O O O O Hf O O O Hf O O O O O O O O O Hf O Hf O O O O O O O Hf O O O O O Hf O Hf O O O Hf O Hf Hf Hf O O O Hf O Hf Hf O O O Hf Hf O Hf O Hf O O Hf O O O Hf O Hf Hf Hf O Hf O O O O Sr O O O Sr O O O Sr O O O Sr O Sr Tc Sr O Tc", "tags": "110000110001111101010001101100011000100010010101110001001001010101101000212111222211222212122122111221111212222212121111211221222122111112122111111111111111111111111", "positions_angstrom": [[9.409, 3.545, 12.419], [0.741, 1.177, 9.352], [7.84, 9.416, 5.732], [8.157, 5.403, 7.521], [1.144, 0.239, 5.979], [3.814, 4.537, 5.719], [6.071, 9.132, 10.617], [6.607, 0.954, 9.798], [5.002, 1.686, 6.254], [2.759, 5.348, 6.682], [5.724, 2.92, 5.508], [6.019, 2.04, 12.583], [4.113, 10.352, 9.305], [3.245, 0.016, 10.684], [5.032, 3.016, 10.184], [5.355, 7.173, 12.266], [7.448, 3.324, 9.03], [9.286, 4.77, 13.607], [1.737, 1.59, 8.101], [3.248, 5.78, 11.671], [8.158, 5.497, 5.894], [0.932, 2.723, 5.781], [3.029, 6.828, 6.1], [9.473, 4.71, 9.962], [5.352, 9.686, 14.702], [9.995, 9.21, 8.784], [5.807, 0.663, 15.3], [10.283, 3.753, 11.065], [6.322, 9.556, 6.298], [4.019, 7.942, 6.716], [8.679, 4.283, 8.572], [5.337, 5.781, 10.044], [10.254, 4.664, 14.93], [1.177, 5.092, 6.581], [6.14, 9.698, 7.916], [0.122, 8.522, 5.736], [9.615, 6.207, 12.954], [4.744, 5.787, 8.578], [5.435, 4.437, 5.963], [9.903, 0.354, 8.834], [4.89, 5.746, 11.616], [5.652, 0.36, 5.638], [0.051, 3.935, 6.359], [3.298, 3.214, 12.49], [9.838, 3.474, 7.753], [3.949, 1.138, 11.536], [8.956, 8.503, 7.772], [1.686, 0.251, 10.332], [2.481, 4.602, 12.543], [6.117, 2.411, 9.169], [4.578, 7.365, 8.153], [5.369, 8.294, 5.884], [9.338, 4.465, 5.405], [5.093, 8.709, 11.88], [8.583, 6.984, 5.494], [2.973, 9.179, 6.626], [0.171, 2.381, 10.293], [1.333, 9.26, 6.583], [5.412, 1.902, 7.8], [1.132, 4.518, 11.563], [9.041, 8.372, 6.15], [3.549, 9.075, 11.477], [1.845, 1.586, 6.481], [5.69, 9.633, 13.087], [5.596, 4.886, 7.525], [4.725, 2.637, 11.794], [5.711, 10.128, 9.371], [3.397, 1.702, 6.072], [9.821, 8.653, 10.25], [3.217, 5.222, 8.265], [0.969, 8.95, 8.139], [6.674, 5.241, 5.264], [6.442, 7.75, 24.309], [8.94, 9.151, 13.741], [10.398, 6.012, 24.683], [10.347, 0.805, 12.955], [8.102, 9.556, 19.371], [1.151, 5.752, 20.256], [2.34, 9.508, 24.73], [5.145, 9.499, 24.679], [2.658, 4.252, 22.906], [10.439, 4.264, 22.719], [3.835, 4.406, 18.913], [6.382, 5.734, 20.243], [2.341, 6.002, 24.724], [7.914, 0.754, 22.918], [6.44, 0.751, 24.306], [7.586, 9.504, 24.736], [10.294, 4.131, 20.469], [10.445, 0.755, 22.722], [4.193, 9.382, 21.046], [10.39, 2.515, 24.673], [2.664, 0.753, 22.915], [3.969, 7.679, 19.006], [5.195, 7.745, 22.721], [7.917, 7.758, 22.925], [2.861, 9.433, 19.353], [3.963, 6.049, 21.104], [9.83, 0.076, 18.814], [5.188, 4.25, 22.713], [2.334, 2.507, 24.725], [1.387, 4.63, 17.531], [5.228, 1.03, 20.542], [8.414, 1.123, 15.329], [2.541, 5.905, 18.675], [10.447, 7.769, 22.73], [9.381, 7.787, 18.944], [7.911, 4.259, 22.913], [3.779, 6.002, 23.196], [7.582, 2.504, 24.724], [9.029, 6.008, 23.209], [1.191, 4.256, 24.303], [0.272, 8.99, 17.494], [5.194, 0.746, 22.718], [0.996, 2.484, 19.934], [5.144, 5.995, 24.675], [5.246, 7.556, 20.601], [7.237, 6.15, 17.218], [0.14, 7.605, 20.585], [1.31, 5.654, 15.802], [5.139, 2.503, 24.672], [6.863, 10.444, 20.504], [0.395, 10.198, 15.536], [1.196, 7.758, 24.313], [1.191, 0.756, 24.307], [6.145, 2.685, 19.95], [3.78, 9.503, 23.201], [7.586, 6.001, 24.734], [9.024, 2.508, 23.199], [4.026, 0.573, 19.017], [10.396, 9.516, 24.694], [3.775, 2.504, 23.195], [3.884, 2.531, 21.154], [9.276, 2.414, 21.134], [9.265, 9.392, 21.065], [5.02, 4.18, 20.525], [6.706, 8.927, 15.423], [6.436, 4.252, 24.301], [0.046, 0.832, 20.572], [9.033, 9.508, 23.213], [2.665, 7.755, 22.918], [7.95, 6.135, 19.01], [0.306, 7.389, 16.188], [1.4, 7.866, 18.851], [7.025, 0.538, 17.783], [4.101, 8.92, 15.191], [5.114, 7.381, 16.851], [7.805, 4.769, 14.229], [1.826, 10.2, 17.783], [8.682, 9.282, 16.857], [7.746, 0.516, 12.027], [6.746, 8.043, 19.258], [9.096, 4.515, 19.012], [9.244, 6.138, 21.082], [2.546, 2.352, 18.179], [2.973, 6.411, 16.755], [1.166, 8.872, 13.189], [5.414, 4.441, 12.346], [6.111, 3.34, 14.519], [2.262, 5.135, 14.032], [0.605, 7.124, 11.417], [7.487, 0.014, 16.216], [8.485, 6.954, 15.307], [1.37, 9.704, 20.676], [10.494, 9.89, 13.885]]}, "structure_after_r2SCAN": {"cell_angstrom": [10.5, 10.5, 30.0], "elements": "O Si O O O O O O Si Si O O O Si O O O Si O O Si O O O Si Si O Si Si Si Si O O O O O O Si Si O Si O Si O O O O O Si Si O O O Si O O O Si O O Si O Si O O Si Si O O O O O Hf O O O Hf O O O O O O O O O Hf O Hf O O O O O O O Hf O O O O O Hf O Hf O O O Hf O Hf Hf Hf O O O Hf O Hf Hf O O O Hf Hf O Hf O Hf O O Hf O O O Hf O Hf Hf Hf O Hf O O O O Sr O O O Sr O O O Sr O O O Sr O Sr Tc Sr O Tc", "tags": "110000110001111101010001101100011000100010010101110001001001010101101000212111222211222212122122111221111212222212121111211221222122111112122111111111111111111111111", "positions_angstrom": [[9.171, 3.345, 12.182], [0.73, 1.174, 9.321], [7.84, 9.416, 5.732], [8.157, 5.403, 7.521], [1.144, 0.239, 5.979], [3.814, 4.537, 5.719], [5.978, 9.054, 10.536], [6.595, 0.949, 9.831], [5.002, 1.686, 6.254], [2.759, 5.348, 6.682], [5.724, 2.92, 5.508], [5.801, 2.146, 12.859], [4.103, 10.431, 9.268], [3.215, 0.046, 10.641], [5.085, 3.014, 10.267], [5.205, 7.183, 12.251], [7.448, 3.324, 9.03], [9.197, 4.422, 13.517], [1.737, 1.59, 8.101], [3.104, 5.75, 11.546], [8.158, 5.497, 5.894], [0.932, 2.723, 5.781], [3.029, 6.828, 6.1], [9.45, 4.771, 9.933], [4.854, 9.621, 14.501], [9.995, 9.21, 8.784], [5.351, 0.515, 15.272], [10.19, 3.706, 10.974], [6.322, 9.556, 6.298], [4.019, 7.942, 6.716], [8.679, 4.283, 8.572], [5.299, 5.765, 10.058], [10.28, 3.926, 14.601], [1.177, 5.092, 6.581], [6.14, 9.698, 7.916], [0.122, 8.522, 5.736], [9.541, 5.927, 13.01], [4.744, 5.787, 8.578], [5.435, 4.437, 5.963], [9.903, 0.354, 8.834], [4.745, 5.757, 11.593], [5.652, 0.36, 5.638], [0.051, 3.935, 6.359], [3.141, 3.194, 12.408], [9.838, 3.474, 7.753], [3.938, 1.128, 11.534], [8.956, 8.503, 7.772], [1.658, 0.299, 10.331], [2.354, 4.59, 12.473], [6.108, 2.403, 9.188], [4.578, 7.365, 8.153], [5.369, 8.294, 5.884], [9.338, 4.465, 5.405], [4.97, 8.706, 11.771], [8.583, 6.984, 5.494], [2.973, 9.179, 6.626], [0.128, 2.402, 10.172], [1.333, 9.26, 6.583], [5.412, 1.902, 7.8], [0.986, 4.462, 11.554], [9.041, 8.372, 6.15], [3.438, 9.06, 11.345], [1.845, 1.586, 6.481], [5.442, 9.688, 12.973], [5.596, 4.886, 7.525], [4.628, 2.656, 11.868], [5.692, 10.137, 9.362], [3.397, 1.702, 6.072], [9.837, 8.621, 10.232], [3.217, 5.222, 8.265], [0.969, 8.95, 8.139], [6.674, 5.241, 5.264], [5.762, 7.32, 23.867], [8.66, 9.098, 13.299], [9.718, 5.582, 24.24], [10.274, 0.758, 12.833], [7.459, 9.088, 19.032], [0.501, 5.324, 19.924], [1.66, 9.078, 24.287], [4.465, 9.069, 24.236], [1.978, 3.823, 22.463], [9.759, 3.834, 22.277], [3.303, 3.94, 18.478], [5.753, 5.33, 19.731], [1.66, 5.572, 24.281], [7.234, 0.324, 22.476], [5.76, 0.321, 23.863], [6.906, 9.074, 24.293], [9.591, 3.711, 19.999], [9.765, 0.325, 22.28], [3.532, 8.969, 20.652], [9.71, 2.085, 24.231], [1.984, 0.323, 22.472], [3.364, 7.333, 18.639], [4.515, 7.315, 22.278], [7.237, 7.328, 22.482], [2.243, 9.066, 19.019], [3.318, 5.637, 20.588], [9.197, -0.407, 18.417], [4.508, 3.82, 22.27], [1.654, 2.077, 24.282], [0.828, 4.349, 17.3], [4.614, 0.584, 20.15], [7.921, 1.009, 15.069], [2.044, 5.509, 18.488], [9.767, 7.339, 22.287], [8.697, 7.352, 18.471], [7.231, 3.829, 22.47], [3.098, 5.572, 22.754], [6.901, 2.074, 24.282], [8.349, 5.578, 22.766], [0.51, 3.826, 23.86], [-0.287, 8.618, 17.176], [4.514, 0.316, 22.275], [0.324, 2.092, 19.48], [4.463, 5.565, 24.232], [4.656, 7.172, 20.17], [6.495, 5.685, 16.606], [-0.565, 7.104, 20.186], [0.854, 5.386, 15.58], [4.459, 2.073, 24.229], [6.098, 9.758, 20.177], [-0.069, 9.92, 15.291], [0.516, 7.328, 23.87], [0.511, 0.327, 23.865], [5.592, 2.21, 19.578], [3.1, 9.073, 22.759], [6.906, 5.571, 24.291], [8.344, 2.078, 22.757], [3.464, 0.151, 18.585], [9.716, 9.086, 24.251], [3.095, 2.074, 22.752], [3.263, 2.102, 20.691], [8.6, 2.013, 20.672], [8.635, 8.932, 20.646], [4.456, 3.72, 20.105], [6.127, 8.788, 15.243], [5.756, 3.822, 23.858], [-0.583, 0.446, 20.162], [8.353, 9.078, 22.771], [1.985, 7.326, 22.475], [7.263, 5.713, 18.422], [-0.303, 7.034, 15.854], [0.77, 7.494, 18.568], [6.769, 0.304, 17.601], [3.533, 8.908, 14.85], [4.486, 7.234, 16.503], [7.738, 4.472, 14.153], [1.246, 9.814, 17.424], [8.195, 9.062, 16.285], [7.692, 0.988, 12.197], [6.097, 7.608, 18.683], [8.424, 4.115, 18.491], [8.545, 5.686, 20.608], [1.924, 1.966, 17.758], [2.47, 6.083, 16.55], [0.971, 8.711, 13.01], [5.23, 4.505, 12.426], [5.81, 3.596, 14.804], [2.123, 5.174, 13.926], [0.446, 6.968, 11.354], [7.036, -0.133, 15.971], [7.938, 6.859, 14.731], [0.78, 9.458, 20.304], [10.248, 9.736, 13.595]]}, "run_times": ["melt and quench of 2 cells with the learned potential PET-MAD, 64 runs (165 atoms): 2,570 to 5,866 s each on 4 vCPUs (AMD EPYC, Intel Xeon).", "r²SCAN relaxation, 127 runs (165 atoms): 171 to 1,228 s each on 16 vCPUs (AMD EPYC, Intel Xeon).", "HSE06 single point, 4 runs (165 atoms): 699 to 2,235 s each on 16 vCPUs (AMD EPYC, Intel Xeon)."]}